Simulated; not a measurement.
{"formula": "Rb4La3PuO8", "space_group": "R-3m", "property": "effective masses", "method": {"name": "r²SCAN without spin–orbit coupling or phonons, as the bare bands' conductivity masses, averaged over each edge's carriers at 300 K", "program": "The DFT code and BoltzTraP2 26.3.1"}, "notes": ["A carrier's mass is the harmonic mean over directions.", "The distance to the next band is the least at one k-point, among the states within 0.1 eV of the edge.", "The masses are averaged over magnetic domains.", "A density-of-states mass is that of one band with both spins which would hold as many carriers.", "The moments are held in their order, which a real crystal may have lost at 300 K. Another order, even of nearly the same energy, can halve or double a heavy mass.", "Values are capped at 50 mₑ. A heavier mass is only rough, and the interpolation's noise can make it far too light.", "The calculated cell is nearly 4 copies of a smaller one. That folds the bands, so the next band can be the same one, brought from another wavevector.", "In reality an actinide's 5f bands are much changed by spin–orbit coupling and by correlation, which are left out, so the figures for any edge that is made of them are only a rough guide.", "The remaining notes are on the crystal's structure and ground state.", "A partly filled 5f shell has several states in r²SCAN, and a calculation can end in one that is up to 0.1 eV per atom above the lowest, with another gap and another ranking of the magnetic orders.", "r²SCAN puts the filled 5f levels of plutonium too high and the empty ones too low, so the real gap may be much wider than r²SCAN's, as it was by 1.5 to 2 eV in our tests of three dioxides.", "With spin–orbit coupling a gap in r²SCAN is usually too narrow, so it needn't be nearer the real one than the gap without.", "r²SCAN can choose the wrong magnetic order, or give one to a crystal that really has none."], "caution": "Some of these results are doubtful; see the notes after them.", "values": {"electron_mass_mₑ": 0.97, "electron_masses_by_direction_mₑ": {"in the ab plane": 0.98, "along c": 0.93}, "electron_density_of_states_mass_mₑ": 1.0, "effective_density_of_conduction_states_at_300_K_per_cm3": 2.5e+19, "distance_to_the_next_conduction_band_of_its_spin_eV": 0.0, "distance_to_the_conduction_bottom_of_the_other_spin_eV": 0.06, "hole_mass_mₑ": "over 50", "hole_masses_by_direction_mₑ": {"in the ab plane": "over 50", "along c": "over 50"}, "hole_density_of_states_mass_mₑ": 9.1, "effective_density_of_valence_states_at_300_K_per_cm3": 6.9e+20, "distance_to_the_next_valence_band_of_its_spin_eV": 0.1, "distance_to_the_valence_top_of_the_other_spin_eV": 2.94}, "structure": {"cell": {"a": 7.418, "c": 19.587}, "sites": [["Rb", "3a", 0, 0, 0], ["Rb", "9e", 0.5, 0, 0], ["La", "9d", 0.5, 0, 0.5], ["Pu", "3b", 0, 0, 0.5], ["O", "6c", 0, 0, 0.2275], ["O", "18h", 0.1634, 0.8366, 0.5605]], "relaxed_in": "r²SCAN", "starting_structure": "a calculated one from the Alexandria database"}, "ground_state": {"method": "r²SCAN", "program": "dft", "energy_above_hull_meV_per_atom": 5, "magnetic_order": "ferromagnetic", "kind_of_order_is_decided_in_this_method": false}, "notes_on_the_results": {"notes": ["Two bands of one spin meet at the conduction bottom, to within 5 meV.", "Holes: 57 mₑ in the ab plane and 77 along c, with a harmonic mean of 63. Their density-of-states mass, that of one band with both spins which would hold as many carriers as all their valleys do, is 9.13 mₑ. At the edge's own wavevector, the next band of its spin lies 0.10 eV lower. Among the states within 0.1 eV of the edge, that vertical distance is no smaller. The other spin's edge lies about 2.94 eV lower.", "The gap of these bands, 0.90 eV, is well under HSE06's, 2.33, so their edges may be other states than the real ones, or have other shapes.", "The remaining notes are on the crystal's structure and ground state.", "The ground state's moments on plutonium are the spins alone, without the orbital moments that spin–orbit coupling brings. The real moments on plutonium, and their order, may be quite different, or they may vanish.", "The magnetic order is undecided, since the lowest states are too close to rank with confidence. The spins lie 7.4 Å or more apart and hardly couple, so they would be paramagnetic at all but the lowest temperatures."], "on_the_method": {"known_error": "We have no test on magnets or on bands as narrow as its holes', whose masses depend strongly on the functional, and whose real carriers often hop as small polarons."}}, "run_times": {"this_property": ["r²SCAN single point with band energies, 6 runs (16 atoms, 5×5×5 k-mesh, spin-polarised): from 23 s (bands at 56 k-points) to 2.0 min (bands at 320 k-points) on 16 vCPUs, summing to 6.2 min.", "BoltzTraP2, band interpolation and Boltzmann transport (16 atoms, 12 bands, 494 irreducible k-points): 27 s on 4 vCPUs (AMD EPYC).", "Together these used 1.7 vCPU-hours."]}}